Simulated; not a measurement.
{"formula": "SrMg2", "space_group": "P6_3/mmc", "property": "surface energy and work function", "of": {"face": "(1 0 -1 1)", "terminations": ["2 Mg, with Mg at 0.42 Å beneath it as cut", "Sr, with Sr at 0.82 Å and Mg at 0.94 Å beneath it as cut"]}, "method": {"name": "r²SCAN on a slab", "program": "dft", "known_error": "In our r²SCAN tests, work functions were 0.2 eV too low on average and up to 0.7 (37 faces of 16 crystals), and five elements' mean surface energies within 21% of measurement; compounds' are untested."}, "notes": ["The surface stress is rough: in our test on one face of a metal, it went from 0.8 to 1.9 N/m with the mesh and the thickness.", "The cut breaks 24.9 Sr–Mg (3.74 to 3.79 Å), 9.2 Mg–Mg (3.20 to 3.25 Å) and 3.9 Sr–Sr (3.94 Å) bonds per nm², for the two new faces together.", "The slab's two sides differ, so its energy and stress are their means, and any pair of numbers is in the order of the terminations.", "The slab is bare and stoichiometric. A learned potential (PET-OMat) chose its cut and starting positions, from which r²SCAN relaxed it, with its middle held. A reconstruction may have been missed, and no other thickness was tried."], "structure": {"cell": {"a": 6.463, "c": 10.423}, "sites": [["Sr", "4f", "1/3", "2/3", 0.0604], ["Mg", "2a", 0, 0, 0], ["Mg", "6h", 0.8341, 0.6682, 0.25]], "relaxed_in": "r²SCAN", "starting_structure": "a calculated one from the Materials Project", "slab": {"atoms": 36, "thickness_A": 14.8, "surface_cell": {"a": 6.46, "b": 12.26, "gamma": 74.7}}}, "values": {"mean_surface_energy_J_per_m2": 0.68, "work_function_eV": [3.46, 2.67], "mean_tensile_surface_stress_averaged_over_directions_N_per_m": 0.2, "outer_atoms_move_out_from_slab_middle_A": [{"Mg": -0.21}, {"Sr": -0.06}]}, "ground_state": {"method": "r²SCAN", "program": "dft", "energy_above_hull_meV_per_atom": 0, "magnetic_order": "none"}, "notes_on_the_results": {"notes": ["Another cut of this face gives 0.69 J/m², as the mean of its two sides.", "Another cut of this face gives 0.68 J/m²."]}, "run_times": {"this_property": ["The learned potential PET-OMat, first guess at the structure, which DFT may not use (12 atoms): 10 s on 4 vCPUs (AMD EPYC).", "The learned potential PET-OMat, screening and relaxations of candidate slabs, 3 runs (at most 112 atoms): from 30 s (1 face) to 3.7 min (12 faces) on 16 vCPUs (AMD EPYC), summing to 5.3 min.", "r²SCAN relaxation in a fixed cell, 7 runs (cell with vacuum, 4 steps): from 12 s (12 atoms, 36 k-points) to 99 s (36 atoms, 18 k-points) on 16 vCPUs, summing to 6.2 min.", "r²SCAN single point, 10 runs: from 18 s (12 atoms, 567 k-points) to 2.7 min (72 atoms, 25 k-points, cell with vacuum) on 16 vCPUs, summing to 9.7 min.", "r²SCAN single point, 2 runs (12 atoms, 81 k-points, cell with vacuum): 38 to 43 s each on 4 vCPUs (Intel Xeon).", "Together these used 5.7 vCPU-hours.", "These runs were for 7 cuts of its faces together."]}}